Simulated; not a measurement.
{"formula": "AgRhO2", "space_group": "P6_3/mmc", "property": "elastic stiffness", "method": {"name": "r²SCAN, from the stresses under strains of about 1% with the atoms relaxed, at 0 K", "program": "dft", "known_error": "In our tests of r²SCAN on semiconductors and insulators without moments, the bulk modulus was typically 6% from the measured one (167 crystals), and the shear modulus 4%, mostly too high (57)."}, "notes": ["The constants are the independent ones, in Voigt's notation, with x along a and y in the plane of a and b.", "The first three moduli are a polycrystal's, as Hill's means of Reuss's and Voigt's bounds, and they give the sound speeds and the Debye temperature. The hydrostatic bulk modulus is a single crystal's, in the limit of zero pressure. The minimum conductivity is Cahill's estimate of what vibrations alone would carry in the same solid fully disordered, at high temperature, and isn't the crystal's.", "An elastically stable crystal can still have unstable vibrations.", "The remaining notes are on the crystal's structure and ground state.", "r²SCAN puts Cu's and Ag's filled d levels too high, so such a compound's gap is typically 0.8 to 1.5 eV too narrow, and can close."], "caution": "Some of these results are doubtful; see the notes after them.", "structure": {"cell": {"a": 3.075, "c": 12.457}, "sites": [["Ag", "2c", "1/3", "2/3", 0.25], ["Rh", "2a", 0, 0, 0], ["O", "4f", "1/3", "2/3", 0.0811]], "relaxed_in": "r²SCAN", "starting_structure": "a calculated one from the Alexandria database"}, "values": {"bulk_modulus_GPa": 164, "shear_modulus_GPa": 39.2, "young_modulus_GPa": 109, "poisson_ratio": 0.39, "elastically_stable": true, "elastic_constants_GPa": {"C11": 233, "C12": 101, "C13": 125, "C33": 343, "C44": 15.2}, "density_g_per_cm3": 7.91, "hydrostatic_bulk_modulus_GPa": 160, "bulk_modulus_bounds_GPa": [160, 168], "shear_modulus_bounds_GPa": [28.7, 49.8], "universal_anisotropy_index": 3.7, "bulk_over_shear_modulus": 4.19, "young_moduli_along_x_y_z_GPa": [171, 171, 249], "linear_compressibilities_along_x_y_z_per_TPa": [2.62, 2.62, 1.0], "longitudinal_sound_speed_km_per_s": 5.23, "transverse_sound_speed_km_per_s": 2.23, "mean_sound_speed_km_per_s": 2.52, "debye_temperature_K": 321, "minimum_lattice_thermal_conductivity_W_per_m_K": 0.99}, "ground_state": {"method": "r²SCAN", "program": "dft", "energy_above_hull_meV_per_atom": 0, "magnetic_order": "none"}, "notes_on_the_results": {"notes": ["The crystal is so anisotropic that its polycrystal's shear modulus, and what follows from that, is only a rough guide."]}, "run_times": {"this_property": ["r²SCAN relaxation in a fixed cell for the elastic constants, 5 runs (8 atoms, 784 k-points): from 6 s (1 step) to 20 s (4 steps) on 16 vCPUs (AMD EPYC), summing to 55 s."]}}